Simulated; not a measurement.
{"formula": "HfZrAs", "space_group": "P-62m", "property": "relaxed structure and formation energy", "method": {"name": "r²SCAN", "program": "dft", "known_error": "On compounds other than oxides and halides in our tests, it missed measured formation enthalpies by 0.06 eV per atom and volumes by 1.6% on average. Its competing phases and elements may have used any of our builds. Put on one zero, their energies agreed within 0.13 meV per atom in nine of ten, but about one magnetic run in fifty ended in another state."}, "notes": ["A learned potential took the relaxation's first steps, and DFT finished it. No distortion of lower symmetry was looked for, except any that an order of spins or orbitals brings, so the crystal may be unstable against one.", "The values with spin–orbit coupling rest on a further run, with no atom moved. All the others leave it out.", "The hull is built from a list of measured and predicted phases of these elements, in the same method. Most of those were relaxed by a learned potential and then loosely by DFT, which in a few left the potential's cell as it was.", "In our tests the cohesive energies of 22 transition metals missed by 0.4 eV per atom on average, and a compound carries its elements' errors in proportion.", "The states at the Fermi level are averaged over about 0.1 eV.", "A label such as As1 counts that element's sites, in the structure's order.", "The formation energy is relative to hcp Hf, ω-Zr (lower in r²SCAN than its usual form) and black As (not its usual form)."], "caution": "Some of these results are doubtful; see the notes after them.", "values": {"formation_energy_eV_per_atom": -0.948, "energy_above_hull_meV_per_atom": 39, "cohesive_energy_eV_per_atom": 5.92, "band_gap_eV": 0.0, "states_at_fermi_level_per_eV_per_atom": 0.47, "unenhanced_sommerfeld_coefficient_mJ_per_K2_per_mol_of_atoms": 1.11, "density_g_per_cm3": 9.83, "volume_Å3_per_atom": 19.4, "magnetic_order": "none", "formation_energy_with_spin_orbit_eV_per_atom": -0.952, "band_gap_with_spin_orbit_eV": 0.0, "states_at_fermi_level_with_spin_orbit_per_eV_per_atom": 0.62, "dimensions_of_bonding": 3, "is_polar": false, "nearest_neighbours_Å": {"Hf–As": 2.65, "Zr–As": 2.91}, "neighbours": {"Hf": "4 As (2 at 2.65 and 2 at 2.76 Å), 6 Zr (2 at 3.10 and 4 at 3.23 Å) and 2 Hf at 3.20 Å [HfAs₄ tetrahedron, angles 92 to 117°]", "Zr": "5 As (4 at 2.91 and 1 at 2.98 Å) and 6 Hf (2 at 3.10 and 4 at 3.23 Å)", "As1": "6 Hf at 2.65 Å and 3 Zr at 2.98 Å", "As2": "3 Hf at 2.76 Å and 6 Zr at 2.91 Å"}, "shortest_distances_of_other_pairs_Å": {"Zr–Zr": 3.81}, "lowest_mixture_of_other_formulas": [{"formula": "Zr3As2", "space_group": "Pnma", "share_of_atoms": 0.556, "formation_energy_eV_per_atom": -1.201, "structure_is_from": "the Materials Project"}, {"formula": "Hf3As", "space_group": "C2/c", "share_of_atoms": 0.444, "formation_energy_eV_per_atom": -0.719, "structure_is_from": "the Materials Project"}], "energy_above_that_mixture_meV_per_atom": 39}, "structure": {"cell": {"a": 7.273, "c": 3.812}, "sites": [["Hf", "3f", 0.254, 0, 0], ["Zr", "3g", 0.5904, 0, 0.5], ["As", "1b", 0, 0, 0.5], ["As", "2c", "1/3", "2/3", 0]], "relaxed_in": "r²SCAN", "before_relaxation": {"source": "a calculated one from the Open Quantum Materials Database", "space_group": "P-62m", "cell": {"a": 7.3, "c": 3.82}, "sites": [["Hf", "3f", 0.2545, 0, 0], ["Zr", "3g", 0.5903, 0, 0.5], ["As", "1b", 0, 0, 0.5], ["As", "2c", "1/3", "2/3", 0]]}}, "notes_on_the_results": {"notes": ["Through its 4 As, Hf shares edges with 2 Hf and 6 Zr, and corners with 10 Hf (Hf–As–Hf 92 to 139°) and 6 Zr. Through its 5 As, Zr shares edges with 6 Hf and 6 Zr, and corners with 6 Hf and 10 Zr (Zr–As–Zr 120 to 136°).", "Another structure of this formula, one from Alexandria in space group Pnma, lies 23 meV per atom below the crystal. That structure has a formation energy of −0.971 eV per atom and 19.5 Å³ per atom, and is listed with 12 atoms in its primitive cell. On its own mesh of k-points, that structure's gap is zero in r²SCAN.", "No lower state came from starting with parallel or opposed spins.", "Spin–orbit coupling's change in the states at the Fermi level is so large that it may come from a sharp peak in the density of states, and is then unreliable."]}, "run_times": {"relaxation_and_ground_state": ["The learned potential PET-MAD, first guess at the structure, which DFT may not use (9 atoms): 16 s on 4 vCPUs (AMD EPYC).", "r²SCAN single point, 11 runs: from 11 s (9 atoms, 225 k-points, light settings) to 67 s (18 atoms, 5×5×5 k-mesh, spin-polarised, light settings) on 4 vCPUs (Intel Xeon), summing to 5.3 min.", "r²SCAN single point, 3 runs (18 atoms, spin-polarised, light settings): from 20 s (180 k-points) to 76 s (162 k-points) on 16 vCPUs, summing to 2.0 min.", "r²SCAN relaxation (9 atoms, 250 k-points, 7 steps): 42 s on 4 vCPUs (Intel Xeon).", "r²SCAN single point with band energies (9 atoms, 360 k-points, bands at 128 k-points): 8 s on 16 vCPUs (AMD EPYC).", "r²SCAN single point with density of states (9 atoms, 128 k-points, 1,024-point k-mesh for the density of states): 16 s on 4 vCPUs (Intel Xeon).", "r²SCAN+SOC single point with density of states (9 atoms, 128 k-points, 1,024-point k-mesh for the density of states): 16 s on 16 vCPUs (AMD EPYC).", "Together these used 65 vCPU-minutes."]}}